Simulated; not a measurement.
{"formula": "Ca6Al7O16", "space_group": "I-43d", "property": "core-level binding energy in X-ray photoemission", "of": {"line": "Ca 2p3/2"}, "method": {"name": "HSE06 without the valence electrons' spin–orbit coupling, with a core electron lifted to the Fermi level on one atom in a supercell of 58 atoms, and the valence electrons relaxed (ΔSCF)", "program": "dft", "known_error": "In our tests without moments, this calculation in HSE06 missed 25 measured lines of B to Ti by 0.45 eV on average, mostly on the low side."}, "notes": ["The energies are the calculation's own, with no measured line to set their scale. In the supercell, the DFT code's search for a lower state of the electrons was off. Satellites, vibrations and surfaces are left out."], "structure": {"cell": {"a": 11.996}, "sites": [["Ca", "24d", 0.1119, 0, 0.25], ["Al", "12a", 0.375, 0, 0.25], ["Al", "16c", 0.233, 0.233, 0.233], ["O", "16c", 0.0661, 0.0661, 0.0661], ["O", "48e", 0.0353, 0.0558, 0.65]], "relaxed_in": "r²SCAN", "starting_structure": "a calculated one from the Materials Project"}, "values": {"binding_energy_from_the_fermi_level_eV": 345.73, "counted_from": "the Fermi level"}, "ground_state": {"method": "r²SCAN", "program": "dft", "energy_above_hull_meV_per_atom": 0, "magnetic_order": "none"}, "notes_on_the_results": {"notes": ["The same calculation in plain r²SCAN gives 348.43 eV. Part of that difference is the core's own, and alike in all of the element's crystals.", "The energies include −0.06 eV, by which a finer search of the k-points moves their zero in the ground state's own functional.", "The remaining notes are on the crystal's structure and ground state.", "The ground state's Fermi level lies about 0.9 eV above a gap of about 4.0 eV, with 2 electrons between them for every 58 atoms."]}, "run_times": {"this_property": ["HSE06 single point (58 atoms, 3×3×3 k-mesh): 2.1 min on 16 vCPUs (AMD EPYC).", "HSE06 ΔSCF core-level binding energy from a ground state and a spin-polarised core-hole run (58 atoms, 3×3×3 k-mesh): 32 min on 32 vCPUs (Intel Xeon).", "r²SCAN single point (58 atoms, 3×3×3 k-mesh): 25 s on 4 vCPUs (AMD EPYC).", "r²SCAN ΔSCF core-level binding energy from a ground state and a spin-polarised core-hole run (58 atoms, 3×3×3 k-mesh): 2.3 min on 16 vCPUs (AMD EPYC).", "Together these used 18 vCPU-hours."]}}